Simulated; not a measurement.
{"formula": "KTiVCl6", "space_group": "C2/c", "property": "electric field gradients and quadrupole couplings", "method": {"name": "r²SCAN+U+rVV10 (U = 1.4 eV on Ti and 1 eV on V)", "program": "dft", "known_error": "In our tests on 74 crystals, none a known magnet or with a U, 83 quadrupole couplings lay typically 10% from the measured ones, but small ones can be far off, and in four salts with nearly degenerate d orbitals Fe's Mössbauer splittings were mostly 1.6 to 3 times too large."}, "notes": ["The gradients are for atoms at rest. Vzz is the tensor's principal value of largest size. A coupling is the size of eQVzz/h, for the isotope's tabulated quadrupole moment Q (Stone, IAEA, INDC(NDS)-0833, 2021). A site's number counts its element's sites in the structure's order.", "The gradients are those of the magnetic state, whose order, uneven filling of the orbitals or slight distortion can give a site a gradient or an asymmetry that the structure's symmetry forbids. Where it makes a site's atoms differ, the largest is given. An NQR line leaves out the hyperfine field of that order, which would split it.", "The remaining notes are on the crystal's structure and ground state.", "The crystal's structure is within 0.1 Å of space group P-31c.", "In our tests on five chlorides and bromides, the gap in r²SCAN with a U was up to 1.5 eV too narrow.", "r²SCAN+U+rVV10 can choose the wrong magnetic order, or give one to a crystal that really has none.", "With a U, an order of the d orbitals can distort a crystal far more than it really does."], "caution": "The crystal's structure or ground state is in some doubt; see the notes after the results.", "structure": {"cell": {"a": 6.388, "b": 11.07, "c": 13.529, "beta": 90.05}, "sites": [["K", "4a", 0, 0, 0], ["Ti", "4e", 0, 0.3337, 0.25], ["V", "4e", 0, 0.6687, 0.25], ["Cl", "8f", 0.1333, 0.4982, 0.3527], ["Cl", "8f", 0.1778, 0.1856, 0.3526], ["Cl", "8f", 0.1872, 0.1823, 0.8544]], "relaxed_in": "r²SCAN+U+rVV10 (U = 1.4 eV on Ti and 1 eV on V)", "starting_structure": "a calculated one from the Alexandria database"}, "values": {"sites": {"K": {"Vzz_1e21_V_per_m2": -1.05, "asymmetry": 0.25, "isotope": "39K", "quadrupole_coupling_size_MHz": 1.53, "highest_NQR_line_MHz": 0.775}, "Ti": {"Vzz_1e21_V_per_m2": 8.98, "asymmetry": 0.08, "isotope": "49Ti", "quadrupole_coupling_size_MHz": 53.6, "highest_NQR_line_MHz": 11.5}, "V": {"Vzz_1e21_V_per_m2": 0.43, "asymmetry": 0.0, "isotope": "51V", "quadrupole_coupling_size_MHz": 0.538, "highest_NQR_line_MHz": 0.115}, "Cl1": {"Vzz_1e21_V_per_m2": -7.39, "asymmetry": 0.51, "Vzz_axis": "at 90° to its shortest bond (to Ti)", "isotope": "35Cl", "quadrupole_coupling_size_MHz": 14.6, "highest_NQR_line_MHz": 7.62}, "Cl2": {"Vzz_1e21_V_per_m2": -6.22, "asymmetry": 0.73, "Vzz_axis": "at 89° to its shortest bond (to Ti)", "isotope": "35Cl", "quadrupole_coupling_size_MHz": 12.3, "highest_NQR_line_MHz": 6.68}, "Cl3": {"Vzz_1e21_V_per_m2": -7.16, "asymmetry": 0.51, "Vzz_axis": "at 88° to its shortest bond (to Ti)", "isotope": "35Cl", "quadrupole_coupling_size_MHz": 14.1, "highest_NQR_line_MHz": 7.37}}}, "ground_state": {"method": "r²SCAN+U+rVV10", "program": "dft", "energy_above_hull_meV_per_atom": 10, "magnetic_order": "antiferromagnetic"}, "notes_on_the_results": {"notes": ["By Löwdin's projections, Cl1's p orbital along the axis of Vzz holds 1.93 electrons, and the two across it 1.81 each on average; Cl2's p orbital along the axis of Vzz holds 1.92 electrons, and the two across it 1.81 each on average; Cl3's p orbital along the axis of Vzz holds 1.94 electrons, and the two across it 1.81 each on average. These counts move charge from anions to cations, so they compare only between sites with like neighbours, and to about 0.03 electron. In our tests an imbalance of under 0.2 electron followed the gradient poorly.", "The remaining notes are on the crystal's structure and ground state.", "The crystal's relaxation began in space group P-31c with 18 atoms in the primitive cell, and didn't keep that symmetry.", "The electrons with a U may settle in several states, and this is the lowest that a search found in this cell."]}, "run_times": {"this_property": ["r²SCAN+U+rVV10 single point with electric field gradients (36 atoms, 48 k-points, spin-polarised): 39 s on 16 vCPUs (AMD EPYC).", "r²SCAN+U+rVV10 single point (36 atoms, 48 k-points, spin-polarised): 2.3 min on 16 vCPUs (Intel Xeon).", "Together these used 47 vCPU-minutes."]}}